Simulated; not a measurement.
{"subject": "A step of wet etching: the Si–Ge bond of SiH(SiH₃)₂–GeH₃, attacked in water by water, with 3 further water molecules", "context": "The cluster is a free molecule that stands for one site of SiGe, with no lattice to hold it. The etchant is met in rinses and every aqueous bath. Clusters and etchants are crossed systematically, so this needn't be a workable etch, and one step's rate isn't a film's etch rate.", "cluster_smiles": "[SiH3][SiH:1]([SiH3])[GeH3:2]", "etchant_smiles": "[OH2:3]", "numbered_atoms": "1 is the centre, 2 leaves it, and 3 or an atom like it attacks. Protons on N, O, S and halogens are free to move, so the names are of the starting forms.", "total_charge": 0, "method": {"search": "A learned potential (OrbMol-v2), with a correction for the solvent that we fitted to DFT, searched at random for the complexes, intermediates and saddles, with protons passing directly or by way of the other molecules. It kept only paths on which the named etchant breaks the named bond, though a water may bind the centre too, and which leave the cluster's other bonds whole. So an attack by another of the molecules, on another bond or on a capping group may be faster. Most of that search ran on a quicker network that we taught to copy the potential, which then refined the lowest. All structures are closed shells, so no path by way of radicals, or of the solid's own electrons and holes, was searched.", "structures_and_vibrations": "B3LYP-D4 in PySCF, in a C-PCM continuum of water with SMD's radii (but at least 2 Å for metals), then converged the lowest candidates, followed each saddle downhill to both its ends by relaxations in short steps, and gave the vibrations, by differences of its forces. Its basis is def2-SVP on H to F, and def2-TZVP on heavier atoms without the main groups' f functions, with diffuse functions on N, chalcogens and halogens. Every structure, vibration and energy here is from DFT or beyond. ", "energies": "Final energies are single points by PySCF, in the def2-TZVPD basis with density fitting, in SMD's continuum of water at 25 °C, with SMD18's radii for Br and I and at least 2 Å for each metal. Elements past Kr have def2's scalar-relativistic core potentials, and there is no other relativity, no spin–orbit coupling and no counterpoise correction. The second continuum is C-PCM, with 1.2 times the van der Waals radii (1.32 Å for H, and at least 2.4 Å for metals) and no surface tensions. The values in a vacuum are on the same structures. There most ions with two or more negative charges don't bind their last electrons, which only the basis holds in. CCSD(T) is a composite estimate of its basis limit in a vacuum, with ωB97M-V's solvation energy added: Hartree–Fock in quadruple zeta, MP2's correlation extrapolated from triple and quadruple zeta (both by PySCF), and Psi4's DLPNO-CCSD(T) less its local MP2 in triple zeta, with its normal cut-offs, but for a tight one on pairs and looser ones on triples. The bases are jun-cc-pV(n+d)Z for H, B to F and Al to Cl, cc-pwCVnZ for the d block, and aug-cc-pwCVnZ less its highest diffuse shell for the heavier p block, with core potentials from Cu on. The d block's outer cores and the heavier p block's d shells are correlated, and other cores are frozen. On 14 small reactions of ours, the local approximation was 0.014 eV (0.6% of their mean size) from canonical CCSD(T) on average, and at most 0.04 eV (3%), and bound every complex a little too weakly.", "charges_and_bond_orders": "Charges, Wiberg's bond orders (both in intrinsic atomic orbitals) and frontier levels are ωB97M-V's in SMD. Atoms are numbered by their lines in that point's own structure, and angles are in degrees.", "free_energies": "A free energy adds to each method's energy the zero-point and thermal terms of a rigid rotor and harmonic oscillator, with Grimme's free-rotor entropy for soft modes, at 1 mol/L. Each state is the lowest arrangement that was found for it, with no symmetry number or entropy of conformers, so values are for one bond. Changes of conformer and of hydrogen bonds, the moves of protons away from an intermediate's centre or within the reactants' and products' complexes, and a metal's uptake of water are all taken to be fast.", "barriers_and_rates": "The barrier is the largest rise in free energy along the path, from the separate reactants, their complex, or any intermediate that is reached before that rise's top. B3LYP-D4, with estimated thermal terms, judges which minima off the path are so reached. But where such a minimum seemed deep enough to raise the barrier, and its way in lay within about 30 kJ/mol of that top, ωB97M-V at 25 °C settles it for all methods. Every method's barrier is along the path that is lowest by ωB97M-V, which needn't be its own lowest. Rates are Eyring's, with no tunnelling or recrossing. The continuum is that of pure water at 25 °C at every temperature, which is a rough stand-in for a hot or concentrated bath, and its own entropy is counted in the energy. Bringing molecules together costs a gas's entropy here, so a barrier from the separate reactants probably grows too fast with temperature, by roughly 15 kJ/mol in 100 K, and these rates give no reliable activation energy."}, "known_errors": "These calculations missed their check against measurements, in every method. On 31 measured rates of molecules in water, ωB97M-V's barriers are 13 kJ/mol (17%) off on average, which is over a hundredfold in rate. It orders 49 of 53 clearly different pairs of molecules' rates rightly, but its differences are about as far off as the measured ones are large. Against 19 etch rates of Si, Ge and their compounds, each taken as one site's barrier, it's 27 kJ/mol (30%) off, and orders only 16 of 21 clear pairs rightly, so it doesn't predict selectivities. Its 22 activation energies are 30 kJ/mol (51%) too low on average. No molecule tested an oxidation, fluoride's attack on Si, or any bond of Si or Ge but Si–O, and nothing tested HfO₂, ZrO₂, a low-k film or any III–V compound but AlN. For bonds of Ge, ωB97M-V rightly makes SiGe slower than Si in TMAH, but with a barrier 40 kJ/mol (46%) too high. That of Ge in H₂O₂ is 57 (83%) too high, which wrongly makes it slower than Si there, though it really etches far faster. In our own tests, three new searches in place of the one, with an earlier and less thorough way of following them up, moved 102 barriers by 4 kJ/mol (6%) on average, 13 of them by over 10, and by at most 26. Converging and vibrating the structures again in a triple-zeta basis on every atom moved 21 smaller cases' barriers by 1.2 kJ/mol (1.4%) on average, and by at most 4. The forces leave out the grid's response. Adding it, on a finer grid, moved 34 structures' free energies by 0.3 kJ/mol on average (0.4% of a typical barrier), and by at most 3.", "separate_reactants": {"about": "The zero of every level is the cluster alone at 1 mol/L, and the etchant together with its waters at 13.8 mol/L, which is pure water's 55.3 shared among such clusters, each in the continuum.", "cluster": {"centre": "Si2", "centre's_charge": 0.04, "centre's_neighbours": [{"atoms": "Si2–Ge4", "group": "GeH₃, which leaves", "length_ang": 2.394, "bond_order": 0.99, "charge": 0.25}, {"atoms": "Si2–Si1", "group": "SiH₃", "length_ang": 2.345, "bond_order": 1.0, "charge": 0.41, "angle_from_the_leaving_atom": 110}, {"atoms": "Si2–Si3", "group": "SiH₃", "length_ang": 2.345, "bond_order": 1.0, "charge": 0.41, "angle_from_the_leaving_atom": 110}, {"atoms": "Si2–H8", "group": "H", "length_ang": 1.491, "bond_order": 0.96, "charge": -0.1, "angle_from_the_leaving_atom": 109}], "highest_filled_eV": -9.611, "lowest_empty_eV": 1.115}, "etchant_with_its_waters": {"molecules": "4 H₂O", "highest_filled_eV": -11.552}}, "mechanism": "direct: no adduct of the new group was found to lie on the path", "lowest_path_found": [{"point": "the reactants' complex", "molecules": "GeSi₃H₁₀ + 4 H₂O", "free_energy_at_25_C_kJ_per_mol": {"ωB97M-V": 23.4, "PBE0-D3(BJ)": 23.0, "r²SCAN-D4": 23.5, "LC-ωPBE-D3(BJ)": 22.6, "ωB97M-V in C-PCM": 33.7}, "energy_without_thermal_terms_by_ωB97M-V_kJ_per_mol": -21.9, "centre": "Si2", "centre's_charge": 0.04, "centre's_neighbours": [{"atoms": "Si2–Ge4", "group": "GeH₃, which leaves", "length_ang": 2.395, "bond_order": 0.99, "charge": 0.24}, {"atoms": "Si2–Si1", "group": "SiH₃", "length_ang": 2.345, "bond_order": 1.0, "charge": 0.42, "angle_from_the_leaving_atom": 109}, {"atoms": "Si2–Si3", "group": "SiH₃", "length_ang": 2.344, "bond_order": 1.0, "charge": 0.41, "angle_from_the_leaving_atom": 110}, {"atoms": "Si2–H12", "group": "H", "length_ang": 1.486, "bond_order": 0.96, "charge": -0.1, "angle_from_the_leaving_atom": 109}]}, {"point": "saddle 1", "what": "Between the two ends of its descents, Si2–O8 forms and Si2–Ge4 breaks.", "unstable_mode_per_cm": "48i", "that_mode_mostly_changes": ["Si2–Ge4"], "free_energy_at_25_C_kJ_per_mol": {"ωB97M-V": 133.6, "PBE0-D3(BJ)": 132.6, "r²SCAN-D4": 128.8, "LC-ωPBE-D3(BJ)": 147.4, "ωB97M-V in C-PCM": 138.2}, "energy_without_thermal_terms_by_ωB97M-V_kJ_per_mol": 95.2, "centre": "Si2", "centre's_charge": 0.55, "centre's_neighbours": [{"atoms": "Si2–Ge4", "group": "GeH₃, which leaves", "length_ang": 3.015, "bond_order": 0.3, "charge": -0.24}, {"atoms": "Si2–Si1", "group": "SiH₃", "length_ang": 2.331, "bond_order": 0.98, "charge": 0.38, "angle_from_the_leaving_atom": 80}, {"atoms": "Si2–Si3", "group": "SiH₃", "length_ang": 2.333, "bond_order": 0.98, "charge": 0.38, "angle_from_the_leaving_atom": 79}, {"atoms": "Si2–O8", "group": "OH₂", "length_ang": 1.763, "bond_order": 0.57, "charge": -0.71, "hydrogen_bonds_accepted": 0, "angle_from_the_leaving_atom": 81}, {"atoms": "Si2–H12", "group": "H", "length_ang": 1.515, "bond_order": 0.82, "charge": -0.2, "angle_from_the_leaving_atom": 171}], "other_imaginary_modes_counted_as_real_per_cm": ["36i"]}, {"point": "intermediate 1", "what": "an intermediate with the bond broken and a new group on the centre", "molecules": "Si₃H₉O⁺ + GeH₃⁻ + 3 H₂O", "free_energy_at_25_C_kJ_per_mol": {"ωB97M-V": 132.5, "PBE0-D3(BJ)": 134.3, "r²SCAN-D4": 130.3, "LC-ωPBE-D3(BJ)": 149.7, "ωB97M-V in C-PCM": 142.4}, "energy_without_thermal_terms_by_ωB97M-V_kJ_per_mol": 89.5, "centre": "Si2", "centre's_charge": 0.61, "centre's_neighbours": [{"atoms": "Si2–Ge4", "group": "GeH₃, which leaves", "length_ang": 3.535, "bond_order": 0.07, "charge": -0.35}, {"atoms": "Si2–Si1", "group": "SiH₃", "length_ang": 2.346, "bond_order": 0.98, "charge": 0.38, "angle_from_the_leaving_atom": 72}, {"atoms": "Si2–Si3", "group": "SiH₃", "length_ang": 2.344, "bond_order": 0.99, "charge": 0.39, "angle_from_the_leaving_atom": 73}, {"atoms": "Si2–O5", "group": "OH₂", "length_ang": 1.734, "bond_order": 0.63, "charge": -0.74, "hydrogen_bonds_accepted": 0, "angle_from_the_leaving_atom": 74}, {"atoms": "Si2–H12", "group": "H", "length_ang": 1.494, "bond_order": 0.89, "charge": -0.15, "angle_from_the_leaving_atom": 175}]}, {"point": "saddle 2", "what": "Between the two ends of its descents, H19 moves from O5 to O6.", "unstable_mode_per_cm": "488i", "that_mode_mostly_changes": ["O6–H19", "O5–H19"], "free_energy_at_25_C_kJ_per_mol": {"ωB97M-V": 128.8, "PBE0-D3(BJ)": 128.9, "r²SCAN-D4": 124.7, "LC-ωPBE-D3(BJ)": 146.3, "ωB97M-V in C-PCM": 141.4}, "energy_without_thermal_terms_by_ωB97M-V_kJ_per_mol": 88.8, "note": "By ωB97M-V, with the thermal terms, it lies under a neighbouring minimum, and so is no barrier from that side.", "centre": "Si2", "centre's_charge": 0.62, "centre's_neighbours": [{"atoms": "Si2–Ge4", "group": "GeH₃, which leaves", "length_ang": 3.582, "bond_order": 0.06, "charge": -0.34}, {"atoms": "Si2–Si1", "group": "SiH₃", "length_ang": 2.348, "bond_order": 0.98, "charge": 0.37, "angle_from_the_leaving_atom": 72}, {"atoms": "Si2–Si3", "group": "SiH₃", "length_ang": 2.346, "bond_order": 0.99, "charge": 0.38, "angle_from_the_leaving_atom": 72}, {"atoms": "Si2–O5", "group": "OH₂", "length_ang": 1.721, "bond_order": 0.65, "charge": -0.77, "hydrogen_bonds_accepted": 0, "angle_from_the_leaving_atom": 77}, {"atoms": "Si2–H12", "group": "H", "length_ang": 1.494, "bond_order": 0.89, "charge": -0.15, "angle_from_the_leaving_atom": 178}], "other_changing_bonds": [{"atoms": "O5–H19", "length_ang": 1.17, "bond_order": 0.45}, {"atoms": "O6–H19", "length_ang": 1.249, "bond_order": 0.38}]}, {"point": "intermediate 2", "what": "an intermediate with the bond broken and a new group on the centre", "molecules": "Si₃H₈O + GeH₃⁻ + H₃O⁺ + 2 H₂O", "free_energy_at_25_C_kJ_per_mol": {"ωB97M-V": 111.7, "PBE0-D3(BJ)": 109.7, "r²SCAN-D4": 104.4, "LC-ωPBE-D3(BJ)": 127.3, "ωB97M-V in C-PCM": 124.2}, "energy_without_thermal_terms_by_ωB97M-V_kJ_per_mol": 70.6, "centre": "Si2", "centre's_charge": 0.66, "centre's_neighbours": [{"atoms": "Si2–Ge4", "group": "GeH₃, which leaves", "length_ang": 4.193, "bond_order": 0, "charge": -0.33}, {"atoms": "Si2–Si1", "group": "SiH₃", "length_ang": 2.348, "bond_order": 0.98, "charge": 0.38, "angle_from_the_leaving_atom": 145}, {"atoms": "Si2–Si3", "group": "SiH₃", "length_ang": 2.355, "bond_order": 0.97, "charge": 0.35, "angle_from_the_leaving_atom": 72}, {"atoms": "Si2–O6", "group": "OH", "length_ang": 1.682, "bond_order": 0.72, "charge": -0.87, "hydrogen_bonds_accepted": 1, "angle_from_the_leaving_atom": 45}, {"atoms": "Si2–H12", "group": "H", "length_ang": 1.49, "bond_order": 0.91, "charge": -0.15, "angle_from_the_leaving_atom": 102}], "imaginary_modes_counted_as_real_per_cm": ["27i"]}, {"point": "saddle 3", "what": "Between the two ends of its descents, H21 moves from O6 to O8 and H25 moves from O8 to Ge4.", "unstable_mode_per_cm": "1326i", "that_mode_mostly_changes": ["O8–H25", "Ge4–H25"], "free_energy_at_25_C_kJ_per_mol": {"ωB97M-V": 114.1, "PBE0-D3(BJ)": 106.6, "r²SCAN-D4": 94.8, "LC-ωPBE-D3(BJ)": 122.4, "ωB97M-V in C-PCM": 123.8}, "energy_without_thermal_terms_by_ωB97M-V_kJ_per_mol": 87.3, "centre": "Si2", "centre's_charge": 0.68, "centre's_neighbours": [{"atoms": "Si2–Ge4", "group": "GeH₃, which leaves", "length_ang": 4.095, "bond_order": 0, "charge": -0.1}, {"atoms": "Si2–Si1", "group": "SiH₃", "length_ang": 2.352, "bond_order": 0.97, "charge": 0.36, "angle_from_the_leaving_atom": 144}, {"atoms": "Si2–Si3", "group": "SiH₃", "length_ang": 2.359, "bond_order": 0.95, "charge": 0.33, "angle_from_the_leaving_atom": 73}, {"atoms": "Si2–O8", "group": "OH", "length_ang": 1.658, "bond_order": 0.78, "charge": -0.93, "hydrogen_bonds_accepted": 1, "angle_from_the_leaving_atom": 43}, {"atoms": "Si2–H12", "group": "H", "length_ang": 1.493, "bond_order": 0.9, "charge": -0.16, "angle_from_the_leaving_atom": 106}], "other_changing_bonds": [{"atoms": "Ge4–H25", "length_ang": 1.853, "bond_order": 0.54}, {"atoms": "O6–H21", "length_ang": 1.074, "bond_order": 0.57}, {"atoms": "O8–H21", "length_ang": 1.403, "bond_order": 0.27}, {"atoms": "O8–H25", "length_ang": 1.244, "bond_order": 0.38}]}, {"point": "the products' complex", "molecules": "Si₃H₈O + GeH₄ + 3 H₂O", "free_energy_at_25_C_kJ_per_mol": {"ωB97M-V": -18.3, "PBE0-D3(BJ)": -3.9, "r²SCAN-D4": -13.4, "LC-ωPBE-D3(BJ)": -13.3, "ωB97M-V in C-PCM": -13.5}, "energy_without_thermal_terms_by_ωB97M-V_kJ_per_mol": -54.9, "centre": "Si2", "centre's_charge": 0.68, "centre's_neighbours": [{"atoms": "Si2–Ge4", "group": "GeH₄, which leaves", "length_ang": 4.535, "bond_order": 0, "charge": 0.38}, {"atoms": "Si2–Si1", "group": "SiH₃", "length_ang": 2.356, "bond_order": 0.96, "charge": 0.34}, {"atoms": "Si2–Si3", "group": "SiH₃", "length_ang": 2.348, "bond_order": 0.98, "charge": 0.37}, {"atoms": "Si2–O8", "group": "OH", "length_ang": 1.664, "bond_order": 0.75, "charge": -0.89, "hydrogen_bonds_accepted": 1}, {"atoms": "Si2–H12", "group": "H", "length_ang": 1.494, "bond_order": 0.9, "charge": -0.16}]}], "barrier": {"at_25_C_kJ_per_mol": {"ωB97M-V": 133.6, "PBE0-D3(BJ)": 134.3, "r²SCAN-D4": 130.3, "LC-ωPBE-D3(BJ)": 149.7, "ωB97M-V in C-PCM": 142.4}, "range_over_the_methods_kJ_per_mol": 19.4, "that_range_as_percent_of_ωB97M-V's_barrier": 15, "by_ωB97M-V_it_runs": "from the separate reactants to saddle 1", "its_parts_by_ωB97M-V_kJ_per_mol": {"energy_in_a_vacuum": 130.5, "the_continuum": -35.3, "zero_point_energy": -3.1, "thermal_enthalpy": 1.2, "minus_T_times_entropy": 40.3}, "the_same_rise_by_the_structures'_B3LYP-D4_kJ_per_mol": 144.6}, "rates": [{"celsius": 25, "barrier_by_ωB97M-V_kJ_per_mol": 133.6, "log10_of_the_rate_per_second_in_pure_water": {"ωB97M-V": -10.6, "PBE0-D3(BJ)": -10.7, "r²SCAN-D4": -10.0, "LC-ωPBE-D3(BJ)": -13.4, "ωB97M-V in C-PCM": -12.1}}, {"celsius": 80, "barrier_by_ωB97M-V_kJ_per_mol": 141.6, "log10_of_the_rate_per_second_in_pure_water": {"ωB97M-V": -8.1, "PBE0-D3(BJ)": -8.3, "r²SCAN-D4": -7.7, "LC-ωPBE-D3(BJ)": -10.5, "ωB97M-V in C-PCM": -9.5}}, {"celsius": 160, "barrier_by_ωB97M-V_kJ_per_mol": 153.6, "log10_of_the_rate_per_second_in_pure_water": {"ωB97M-V": -5.6, "PBE0-D3(BJ)": -5.8, "r²SCAN-D4": -5.3, "LC-ωPBE-D3(BJ)": -7.6, "ωB97M-V in C-PCM": -6.8}}], "another_path": {"mechanism": "associative: the centre takes a new group, and the bond breaks afterwards", "points": ["the reactants' complex", {"point": "saddle 4", "what": "Between the two ends of its descents, Si2–O6 forms, H23 moves from O6 to O7 and H24 moves from O7 to O8.", "unstable_mode_per_cm": "510i", "that_mode_mostly_changes": ["O7–H24", "O8–H24"], "free_energy_at_25_C_kJ_per_mol": {"ωB97M-V": 113.3, "PBE0-D3(BJ)": 106.7, "r²SCAN-D4": 100.8, "LC-ωPBE-D3(BJ)": 121.7, "ωB97M-V in C-PCM": 121.3}, "energy_without_thermal_terms_by_ωB97M-V_kJ_per_mol": 70.5, "note": "By ωB97M-V, with the thermal terms, it lies under a neighbouring minimum, and so is no barrier from that side.", "centre": "Si2", "centre's_charge": 0.48, "centre's_neighbours": [{"atoms": "Si2–Ge4", "group": "GeH₃, which leaves", "length_ang": 2.819, "bond_order": 0.49, "charge": -0.15}, {"atoms": "Si2–Si1", "group": "SiH₃", "length_ang": 2.333, "bond_order": 0.98, "charge": 0.35, "angle_from_the_leaving_atom": 83}, {"atoms": "Si2–Si3", "group": "SiH₃", "length_ang": 2.335, "bond_order": 0.98, "charge": 0.35, "angle_from_the_leaving_atom": 82}, {"atoms": "Si2–O6", "group": "OH", "length_ang": 1.815, "bond_order": 0.46, "charge": -0.85, "hydrogen_bonds_accepted": 2, "angle_from_the_leaving_atom": 176}, {"atoms": "Si2–H12", "group": "H", "length_ang": 1.486, "bond_order": 0.91, "charge": -0.14, "angle_from_the_leaving_atom": 80}], "other_changing_bonds": [{"atoms": "O6–H23", "length_ang": 1.587, "bond_order": 0.17}, {"atoms": "O7–H24", "length_ang": 1.237, "bond_order": 0.39}, {"atoms": "O8–H24", "length_ang": 1.183, "bond_order": 0.44}]}, {"point": "intermediate 3", "what": "an adduct", "molecules": "GeSi₃H₁₁O⁻ + H₃O⁺ + 2 H₂O", "free_energy_at_25_C_kJ_per_mol": {"ωB97M-V": 116.3, "PBE0-D3(BJ)": 111.2, "r²SCAN-D4": 106.1, "LC-ωPBE-D3(BJ)": 126.5, "ωB97M-V in C-PCM": 125.2}, "energy_without_thermal_terms_by_ωB97M-V_kJ_per_mol": 68.7, "centre": "Si2", "centre's_charge": 0.5, "centre's_neighbours": [{"atoms": "Si2–Ge4", "group": "GeH₃, which leaves", "length_ang": 2.871, "bond_order": 0.44, "charge": -0.18}, {"atoms": "Si2–Si1", "group": "SiH₃", "length_ang": 2.332, "bond_order": 0.98, "charge": 0.36, "angle_from_the_leaving_atom": 82}, {"atoms": "Si2–Si3", "group": "SiH₃", "length_ang": 2.334, "bond_order": 0.98, "charge": 0.35, "angle_from_the_leaving_atom": 81}, {"atoms": "Si2–O6", "group": "OH", "length_ang": 1.797, "bond_order": 0.48, "charge": -0.86, "hydrogen_bonds_accepted": 2, "angle_from_the_leaving_atom": 176}, {"atoms": "Si2–H12", "group": "H", "length_ang": 1.486, "bond_order": 0.91, "charge": -0.14, "angle_from_the_leaving_atom": 79}]}, {"point": "saddle 5", "what": "Between the two ends of its descents, Si2–Ge4 breaks.", "unstable_mode_per_cm": "76i", "that_mode_mostly_changes": ["Si2–Ge4"], "free_energy_at_25_C_kJ_per_mol": {"ωB97M-V": 134.4, "PBE0-D3(BJ)": 127.9, "r²SCAN-D4": 121.0, "LC-ωPBE-D3(BJ)": 145.6, "ωB97M-V in C-PCM": 145.9}, "energy_without_thermal_terms_by_ωB97M-V_kJ_per_mol": 86.2, "centre": "Si2", "centre's_charge": 0.51, "centre's_neighbours": [{"atoms": "Si2–Ge4", "group": "GeH₃, which leaves", "length_ang": 2.723, "bond_order": 0.5, "charge": -0.13}, {"atoms": "Si2–Si1", "group": "SiH₃", "length_ang": 2.345, "bond_order": 0.96, "charge": 0.34, "angle_from_the_leaving_atom": 87}, {"atoms": "Si2–Si3", "group": "SiH₃", "length_ang": 2.344, "bond_order": 0.96, "charge": 0.34, "angle_from_the_leaving_atom": 87}, {"atoms": "Si2–O5", "group": "OH", "length_ang": 1.75, "bond_order": 0.58, "charge": -0.84, "hydrogen_bonds_accepted": 2, "angle_from_the_leaving_atom": 81}, {"atoms": "Si2–H12", "group": "H", "length_ang": 1.544, "bond_order": 0.75, "charge": -0.26, "angle_from_the_leaving_atom": 171}]}, "intermediate 2", "saddle 3", "the products' complex"], "barrier_at_25_C_kJ_per_mol": {"ωB97M-V": 134.4, "PBE0-D3(BJ)": 127.9, "r²SCAN-D4": 121.0, "LC-ωPBE-D3(BJ)": 145.6, "ωB97M-V in C-PCM": 145.9}}, "net_reaction": {"about": "That bond's reaction with the neutral reagent, between separate molecules in the continuum with no explicit water, each at 1 mol/L but for water, which is pure. Against eight measured equilibria, ωB97M-V's net reactions are 28 kJ/mol (109%) too favourable for the four in which HF replaces a borate's OH, and 6 (47%) off on average for the rest.", "smiles": "O + [SiH3][SiH]([SiH3])[GeH3] >> O[SiH]([SiH3])[SiH3] + [GeH4]", "free_energy_at_25_C_kJ_per_mol": {"ωB97M-V": -45.3, "PBE0-D3(BJ)": -28.9, "r²SCAN-D4": -41.1, "LC-ωPBE-D3(BJ)": -35.9, "CCSD(T)": -39.2, "ωB97M-V in C-PCM": -49.6}, "energy_without_thermal_terms_by_ωB97M-V_kJ_per_mol": -26.5}, "other_saddles_or_held_points": {"about": "These are the structures' own B3LYP-D4 energies, with no thermal terms, above the reactants' complex. None is on the paths above.", "list": [{"between": ["the reactants' complex", "intermediate 2"], "is_a_saddle": true, "energy_kJ_per_mol": 123.3, "changing_bonds_ang": ["Si–Ge 2.96", "O–H 1.06", "O–H 1.45"]}]}, "starts_in_the_search": 8822, "series": ["SiH–GeH₃, with SiH₃ or GeH₃ on the centre, in which what changes is the number of GeH₃ groups on the centre", "SiH(SiH₃)₂–GeH₃ with each etchant"], "structures_ang": {"the separate cluster": ["Si 1.627 1.515 -0.111", "Si -0.474 0.474 -0.096", "Si -0.843 -0.536 1.988", "Ge -0.568 -1.183 -1.822", "H 1.716 2.557 0.947", "H 2.687 0.503 0.139", "H 1.893 2.158 -1.426", "H -1.531 1.496 -0.341", "H -0.797 0.468 3.085", "H -2.167 -1.211 2.024", "H 0.210 -1.555 2.241", "H 0.528 -2.243 -1.591", "H -0.344 -0.548 -3.210", "H -1.937 -1.895 -1.826"], "the reactants' complex": ["Si -2.590 2.370 0.939", "Si -0.658 1.108 0.525", "Si 1.000 2.479 -0.405", "Ge 0.127 0.164 2.582", "O 2.255 -1.457 -0.277", "O 0.065 -2.990 0.380", "O -1.042 -2.380 -2.068", "O 1.042 -0.661 -2.606", "H -3.653 1.533 1.558", "H -3.131 2.957 -0.316", "H -2.270 3.482 1.873", "H -0.988 0.009 -0.420", "H 1.207 3.663 0.471", "H 2.293 1.756 -0.520", "H 0.606 2.963 -1.755", "H -0.673 -1.108 2.937", "H -0.038 1.177 3.734", "H 1.620 -0.216 2.492", "H 2.387 -0.758 0.382", "H 1.498 -1.993 0.068", "H -0.480 -2.594 1.077", "H -0.420 -2.810 -0.464", "H -1.020 -3.132 -2.679", "H -0.315 -1.779 -2.370", "H 1.561 -0.883 -1.792", "H 1.618 -0.903 -3.346"], "saddle 1": ["Si -2.657 1.280 -0.496", "Si -1.234 -0.539 -0.813", "Si -0.328 -0.761 -2.952", "Ge 0.782 1.703 -0.806", "O 0.934 0.230 2.357", "O 3.475 0.443 1.471", "O -0.760 -3.301 1.682", "O -0.246 -1.042 0.556", "H -4.106 0.919 -0.563", "H -2.424 1.890 0.841", "H -2.389 2.308 -1.536", "H -2.110 -1.764 -0.650", "H -1.013 -1.813 -3.763", "H 1.109 -1.140 -2.876", "H -0.440 0.525 -3.687", "H 0.865 2.724 0.405", "H 0.807 2.761 -1.986", "H 2.327 1.310 -0.858", "H 0.585 1.132 2.439", "H -0.417 -3.316 2.591", "H -0.479 -1.935 1.000", "H 1.890 0.342 2.103", "H 3.262 0.831 0.599", "H -1.714 -3.462 1.773", "H 0.258 -0.438 1.256", "H 4.024 1.111 1.911"], "intermediate 1": ["Si 1.109 2.427 -1.361", "Si 1.426 1.328 0.688", "Si 3.110 -0.303 0.690", "Ge 0.498 -1.100 -1.707", "O -0.062 0.649 1.264", "O -2.321 1.311 0.422", "O -0.608 -1.748 1.505", "O -3.197 -1.281 0.685", "H 2.101 1.967 -2.363", "H 1.313 3.895 -1.168", "H -0.272 2.246 -1.876", "H 1.708 2.341 1.750", "H 2.577 -1.645 1.028", "H 3.787 -0.334 -0.630", "H 4.133 0.043 1.722", "H 0.350 -2.502 -0.914", "H 0.798 -1.810 -3.114", "H -1.080 -0.961 -1.963", "H -0.986 1.005 0.899", "H -0.221 -0.411 1.390", "H -2.755 0.421 0.446", "H -1.572 -1.702 1.285", "H -2.279 1.554 -0.517", "H -0.206 -2.188 0.726", "H -3.394 -1.740 -0.148", "H -3.958 -1.462 1.261"], "saddle 2": ["Si 0.911 2.342 -1.367", "Si 1.386 1.321 0.693", "Si 3.060 -0.320 0.611", "Ge 0.347 -1.218 -1.610", "O -0.046 0.696 1.411", "O -2.300 1.350 0.843", "O -0.604 -1.784 1.711", "O -2.905 -1.148 0.223", "H 1.811 1.847 -2.437", "H 1.132 3.817 -1.249", "H -0.509 2.152 -1.759", "H 1.775 2.380 1.673", "H 2.546 -1.650 1.022", "H 3.639 -0.395 -0.753", "H 4.162 0.040 1.554", "H 0.309 -2.618 -0.808", "H 0.699 -1.911 -3.016", "H -1.245 -1.223 -1.890", "H -1.114 1.082 1.129", "H -0.176 -0.319 1.543", "H -2.675 0.461 0.569", "H -1.517 -1.726 1.352", "H -2.323 1.913 0.051", "H -0.118 -2.262 1.012", "H -2.451 -1.303 -0.633", "H -3.794 -1.525 0.127"], "intermediate 2": ["Si 3.242 1.025 -0.472", "Si 1.827 -0.035 1.073", "Si 0.472 1.538 2.183", "Ge -1.959 -1.742 1.648", "O -0.555 1.977 -1.924", "O 0.886 -1.140 0.221", "O -2.480 -1.681 -2.023", "O -0.171 -0.567 -2.062", "H 3.996 0.032 -1.282", "H 4.214 1.877 0.265", "H 2.462 1.891 -1.395", "H 2.662 -0.759 2.073", "H -0.596 2.021 1.265", "H -0.163 0.993 3.410", "H 1.309 2.706 2.574", "H -2.396 -2.863 2.691", "H -3.103 -2.112 0.579", "H -2.789 -0.559 2.321", "H -1.090 -1.029 -2.066", "H -0.864 2.202 -1.031", "H 0.299 2.433 -2.011", "H 0.032 -1.421 0.713", "H -2.495 -2.548 -2.461", "H -2.698 -1.865 -1.084", "H 0.287 -0.818 -1.184", "H -0.329 0.444 -2.023"], "saddle 3": ["Si -1.023 3.208 -0.435", "Si -0.566 1.215 -1.598", "Si 1.770 1.014 -1.856", "Ge 0.361 -2.745 -1.117", "O -1.252 -2.713 2.252", "O -1.270 -0.166 1.690", "O 1.018 0.905 2.346", "O -1.189 -0.088 -0.783", "H -0.302 3.245 0.867", "H -0.578 4.378 -1.240", "H -2.477 3.360 -0.157", "H -1.180 1.326 -2.954", "H 2.401 0.698 -0.544", "H 2.334 2.309 -2.332", "H 2.171 -0.039 -2.826", "H 0.154 -3.681 -2.365", "H 1.934 -2.687 -1.063", "H 0.105 -3.800 0.039", "H -0.741 -2.936 3.047", "H -0.775 -3.145 1.516", "H -1.268 -0.116 0.617", "H -1.254 -1.149 1.944", "H 0.933 1.869 2.265", "H 1.670 0.661 1.668", "H -0.587 -1.161 -0.967", "H -0.388 0.238 1.983"], "the products' complex": ["Si -0.439 -2.485 -1.482", "Si -0.133 -2.000 0.803", "Si 2.126 -2.172 1.422", "Ge 0.880 1.425 -1.991", "O -1.474 3.177 0.637", "O -2.703 0.791 0.108", "O 0.693 1.860 1.731", "O -0.639 -0.466 1.206", "H -1.793 -2.071 -1.940", "H 0.571 -1.806 -2.334", "H -0.304 -3.955 -1.682", "H -0.916 -3.012 1.573", "H 2.959 -1.214 0.649", "H 2.610 -3.551 1.147", "H 2.307 -1.888 2.872", "H -0.576 0.939 -1.926", "H 0.934 2.934 -1.695", "H 1.443 1.161 -3.400", "H -0.661 2.799 1.056", "H -2.339 1.702 0.253", "H -2.671 0.661 -0.853", "H 1.725 0.667 -0.955", "H 0.306 0.968 1.560", "H 1.450 1.918 1.129", "H -1.453 -0.073 0.775", "H -1.904 3.692 1.336"], "saddle 4": ["Si 0.982 1.295 0.830", "Si -0.369 0.652 -0.960", "Si 0.742 -0.409 -2.718", "Ge 0.724 2.961 -2.152", "O -2.151 -0.545 2.399", "O -1.178 -0.758 -0.152", "O 0.290 -2.651 0.858", "O -0.404 -2.295 3.144", "H 0.590 2.634 1.348", "H 2.396 1.379 0.372", "H 0.958 0.365 2.000", "H -1.623 1.391 -1.261", "H 2.210 -0.202 -2.577", "H 0.520 -1.887 -2.769", "H 0.336 0.125 -4.049", "H 0.508 4.321 -1.367", "H 2.227 3.174 -2.605", "H -0.003 3.344 -3.506", "H -2.003 0.354 2.733", "H 1.227 -2.427 0.731", "H -0.841 -3.085 3.506", "H -1.888 -1.163 -0.677", "H -0.251 -1.927 0.389", "H -0.013 -2.523 2.050", "H -1.128 -1.593 2.985", "H -1.858 -0.529 1.451"], "intermediate 3": ["Si 0.975 1.287 0.823", "Si -0.397 0.632 -0.946", "Si 0.710 -0.390 -2.728", "Ge 0.749 2.972 -2.151", "O -2.134 -0.601 2.374", "O -1.209 -0.759 -0.150", "O 0.371 -2.690 0.849", "O -0.434 -2.252 3.170", "H 0.609 2.639 1.327", "H 2.389 1.336 0.363", "H 0.935 0.372 2.005", "H -1.619 1.418 -1.255", "H 2.180 -0.204 -2.582", "H 0.474 -1.866 -2.810", "H 0.308 0.171 -4.048", "H 0.534 4.339 -1.371", "H 2.250 3.202 -2.614", "H 0.020 3.364 -3.505", "H -1.999 0.296 2.718", "H 1.296 -2.434 0.707", "H -0.868 -3.042 3.539", "H -1.905 -1.177 -0.682", "H -0.179 -1.993 0.391", "H -0.022 -2.507 2.226", "H -1.181 -1.541 2.934", "H -1.854 -0.572 1.416"], "saddle 5": ["Si 0.955 2.540 -1.741", "Si 1.005 1.247 0.214", "Si 3.157 0.388 0.571", "Ge 0.539 -0.921 -1.366", "O -0.427 0.643 1.017", "O -3.037 -2.041 0.969", "O -0.744 -1.896 1.952", "O -2.809 0.152 -0.210", "H 1.735 1.908 -2.843", "H 1.475 3.931 -1.567", "H -0.446 2.681 -2.238", "H 1.064 2.405 1.235", "H 4.108 1.361 1.192", "H 3.105 -0.785 1.494", "H 3.778 -0.095 -0.695", "H 0.549 -2.353 -0.699", "H 1.549 -1.159 -2.552", "H -0.831 -0.991 -2.148", "H -0.651 1.220 1.769", "H -0.531 -0.977 1.638", "H -3.719 -1.997 1.662", "H -3.036 -1.122 0.441", "H -2.086 -2.063 1.435", "H -0.148 -2.471 1.445", "H -1.929 0.409 0.175", "H -2.626 -0.015 -1.149"]}, "run_times": ["search by a learned potential (OrbMol-v2) plus a model of solvation (26 atoms): 630 s on 32 vCPUs (AMD EPYC).", "convergence of saddles, with the descents to their ends, by B3LYP-D4 in C-PCM water, in PySCF, 7 runs (26 atoms): 610 to 1,658 s each on 8 vCPUs (AMD EPYC, Intel Xeon).", "relaxation of the lowest candidates by B3LYP-D4 in C-PCM water, in PySCF, 6 runs (26 atoms): 46 to 546 s each on 8 vCPUs (AMD EPYC).", "vibrations by B3LYP-D4 in C-PCM water, in PySCF, 11 runs (14 to 26 atoms): 124 to 1,769 s each on 16 vCPUs (AMD EPYC, Intel Xeon).", "def2-TZVPD single points in PySCF, in four functionals in SMD water, and in ωB97M-V also in C-PCM and a vacuum, 17 runs (3 to 26 atoms): 18 to 782 s each on 4 vCPUs (AMD EPYC).", "search by a learned potential (OrbMol-v2) plus a model of solvation, 3 runs (12 to 14 atoms): 17 to 287 s each on 16 vCPUs (AMD EPYC).", "relaxation of the lowest candidates by B3LYP-D4 in C-PCM water, in PySCF, 5 runs (3 to 14 atoms): 17 to 144 s each on 4 vCPUs (AMD EPYC).", "vibrations by B3LYP-D4 in C-PCM water, in PySCF, 4 runs (3 to 12 atoms): 7 to 235 s each on 4 vCPUs (AMD EPYC, Intel Xeon).", "search by a learned potential (OrbMol-v2) plus a model of solvation, 2 runs (3 to 5 atoms): 10 to 15 s each on 4 vCPUs (AMD EPYC)."]}